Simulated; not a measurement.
{"formula": "Ag2PdBr8", "space_group": "C2/m", "property": "vacancy", "of": {"defect": "Br vacancy", "charge": 0}, "method": {"name": "r²SCAN+rVV10 supercell, relaxed in a fixed cell", "program": "dft", "known_error": "In 25 pure metals the vacancy's energy was 0.3 eV from the measured one on average and up to 1.1 eV off, and five vacancies other than O's in compounds with a gap were 0.2 to 1.1 eV too low; no alloy or metallic compound was checked, and of magnetic compounds only two oxides, whose O vacancies were 0.3 and 0.9 eV too high."}, "notes": ["Only the neutral defect was calculated, though in a crystal with a gap a charged one may cost less.", "An element's sites are numbered in the order in which the structure lists them."], "caution": "The crystal's structure or ground state is in some doubt; see the notes after the results.", "values": {"formation_energy_with_its_atom_put_in_its_element_eV": null, "element_as": null, "change_of_net_moment_muB": null}, "structure": {"cell": {"a": 10.761, "b": 10.017, "c": 6.828, "beta": 113.5}, "sites": [["Ag", "4i", 0.1464, 0, 0.5675], ["Pd", "2a", 0, 0, 0], ["Br", "4i", 0.2404, 0, 0.2729], ["Br", "4i", 0.4086, 0, 0.8245], ["Br", "8j", 0.0653, 0.1764, 0.8028]], "relaxed_in": "r²SCAN+rVV10", "starting_structure": "a calculated one from the Alexandria database"}, "ground_state": {"method": "r²SCAN+rVV10", "program": "dft", "energy_above_hull_meV_per_atom": 82, "magnetic_order": "none"}, "notes_on_the_results": {"notes": ["Its energy isn't settled. Of the 51 atoms over 5.0 Å away, it moves 50 by more than the 0.5 Å that is allowed. The largest such move is Br's 2.16 Å, so the supercell may be too small for it, or the crystal unstable. The crystal itself has a lower form, into which the defect lets it relax. With the atom put back, the supercell of 66 atoms relaxes to 26 meV per atom under the crystal, or 1.73 eV in all. There Br has moved furthest, by 2.13 Å, and to within 0.1 Å the space group is P-1. In a supercell of 66 atoms that repeats every 10.8 Å, the calculation gave 0.64 eV for the vacancy on Br3, against solid Br₂ (space group Cmce). The vacancy is set against the supercell relaxed without it, which lies 1.73 eV under the undistorted crystal. The cell's net moment changed by 1.00 μB. A lone vacancy's energy in this crystal may be very different, so nothing here counts as a value. A learned potential (PET-OMat) finds the crystal itself ready to distort, as DFT does, so DFT started from the undistorted crystal. Other minima weren't looked for, and one may be lower.", "The remaining notes are on the crystal's structure and ground state.", "The crystal's relaxation moved far from the starting structure.", "In our tests on compounds of Rh, Ir, Pd, Pt or Au with oxygen or a halogen, so narrow a gap in r²SCAN+rVV10 was typically 45 to 65% narrower than HSE06's, which may itself be too wide."]}, "run_times": {"this_property": ["The learned potential PET-OMat, relaxations of a supercell with a vacancy (65 atoms, 3 defect positions): 1.9 min on 16 vCPUs (AMD EPYC).", "r²SCAN+rVV10 relaxation in a fixed cell, 5 runs (6 k-points): from 94 s (66 atoms, 9 steps) to 3.9 min (65 atoms, 28 steps) on 16 vCPUs (Intel Xeon), summing to 13 min.", "r²SCAN+rVV10 single point, 9 runs: from 14 s (11 atoms, 120 k-points) to 6.2 min (65 atoms, 20 k-points, spin-polarised) on 16 vCPUs (Intel Xeon), summing to 19 min.", "r²SCAN+rVV10 single point (11 atoms, 36 k-points): 12 s on 4 vCPUs (Intel Xeon).", "Together these used 9.2 vCPU-hours.", "Its runs, timed or not, include those on the perfect crystal, but not any shared ones behind its element's energy."]}}